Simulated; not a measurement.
{"formula": "SrCaMgBi2", "space_group": "Cmc2_1", "property": "lattice thermal conductivity", "of": {"temperature_K": 600}, "method": {"name": "the phonons' Boltzmann equation with three-phonon, four-phonon and isotope scattering, and wave-like tunnelling between branches, on forces from r²SCAN+rVV10", "program": "The DFT code, phono3py 4.13 and FourPhonon 1.3, with our own scripts for the force constants", "known_error": "In our test of r²SCAN near 300 K on 7 crystals with such strongly damped phonons, it was typically a factor of 1.4 from the measured value, and mostly too low."}, "notes": ["Sr and Mg are ordered here on sites with like surroundings, over which a real sample may mix them at random. The conductivity is the ordered model's. Scattering by disorder is left out, so the disordered alloy's may be several times lower, above all where it mixes unlike masses.", "The conductivity is a mean over directions, for the perfect lattice as it is at 0 K, whether or not that survives to this temperature.", "The force constants were fitted to the forces in 142 randomly displaced supercells, with Born charges found by perturbation theory with r²SCAN.", "The strongest bonds set the cubic forces' share, which says little of a loosely held atom.", "The carriers' medians are weighted by the heat that each mode carries, and that of the free path needn't be the product of the other two. These medians follow whichever modes still carry the heat, so more scattering can raise them.", "Branches are counted from the lowest at each wavevector.", "The phonons' mesh has 810 wavevectors, and a listed mode's share of the heat is that of all its equivalent wavevectors together. The modes nearest Γ also stand for the longer waves that the mesh misses, so their shares, and those of the lowest frequencies, depend on the mesh. The four-phonon rates are sampled at random, so the lifetime and share of a mode that is scattered mostly that way can be far off.", "Tunnelling between branches is in the conductivity, and is left out of the shares of the heat and of the medians.", "An element's sites are numbered in the order in which the structure lists them.", "Wavevectors q are in the reciprocal axes of the conventional cell. After ≡ comes the shortest equivalent one.", "The vibrations are calculated without spin–orbit coupling, which can shift them with such heavy atoms.", "The remaining notes are on the crystal's structure and ground state.", "The ground state's two gaps alone don't show whether spin–orbit coupling has inverted the bands.", "Without spin–orbit coupling, the gap in r²SCAN+rVV10 of a compound of Pb, Bi or Po can be far wider than the real one, as it is in PbTe and Bi₂Te₃.", "With spin–orbit coupling a gap in r²SCAN+rVV10 is usually too narrow, unless the bands are inverted, so it needn't be nearer the real one than the gap without."], "caution": "Some of these results are doubtful; see the notes after them.", "values": {"conductivity_W_per_m_K": 0.76, "conductivity_by_axis_W_per_m_K": {"a": 1.1, "b": 0.68, "c": 0.54}, "isotopically_pure_conductivity_W_per_m_K": 0.76, "conductivity_in_100_nm_grains_W_per_m_K": 0.6, "conductivity_by_axis_within_one_100_nm_grain_W_per_m_K": {"a": 0.81, "b": 0.55, "c": 0.45}, "frequency_below_which_heat_is_carried_in_100_nm_grains_cm-1": {"50%": 40, "90%": 116}, "percent_of_heat_by_the_lowest_three_branches_in_100_nm_grains": 58, "lattice_thermal_diffusivity_mm2_per_s": 0.6, "isochoric_heat_capacity_MJ_per_m3_K": 1.26, "heat_carriers": {"median_free_path_nm": 13, "median_speed_km_per_s": 1.8, "median_lifetime_ps": 7.3, "percent_of_heat_capacity_that_carries_half_the_heat": 0.74}, "frequency_below_which_heat_is_carried_cm-1": {"50%": 30, "90%": 85}, "percent_of_heat_by_frequency_cm-1": {"0 to 20": 31, "20 to 40": 29, "40 to 60": 21, "60 to 80": 6, "80 to 100": 3, "100 to 120": 1, "120 to 140": 0, "140 to 160": 2, "160 to 180": 2, "over 180": 4}, "percent_of_heat_by_branch": {"1": 18, "2": 20, "3": 29, "4": 8, "5": 3, "6": 3, "7 to 30": 18}, "modes_that_carry_the_most_heat": [{"branch": 3, "at": "q = (1/15, 0, 0)", "equivalent_wavevectors": 2, "frequency_cm-1": 17, "speed_km_per_s": 3.6, "lifetime_ps": 72, "percent_of_heat": 7.0}, {"branch": 3, "at": "q = (0, 1/3, 0)", "equivalent_wavevectors": 2, "frequency_cm-1": 20, "speed_km_per_s": 3.2, "lifetime_ps": 30, "percent_of_heat": 3.2}, {"branch": 3, "at": "q = (0, 1/3, 1/9)", "equivalent_wavevectors": 4, "frequency_cm-1": 24, "speed_km_per_s": 2.9, "lifetime_ps": 20, "percent_of_heat": 2.7}, {"branch": 2, "at": "q = (0, 0, 1/9)", "equivalent_wavevectors": 2, "frequency_cm-1": 11, "speed_km_per_s": 2.2, "lifetime_ps": 59, "percent_of_heat": 2.3}, {"branch": 3, "at": "q = (1/15, 0, 1/9)", "equivalent_wavevectors": 4, "frequency_cm-1": 23, "speed_km_per_s": 3.3, "lifetime_ps": 14, "percent_of_heat": 2.1}, {"branch": 3, "at": "q = (1/15, 1/3, 0)", "equivalent_wavevectors": 4, "frequency_cm-1": 29, "speed_km_per_s": 3.6, "lifetime_ps": 9.7, "percent_of_heat": 2.1}, {"branch": 2, "at": "q = (1/15, 1/3, 0)", "equivalent_wavevectors": 4, "frequency_cm-1": 14, "speed_km_per_s": 1.8, "lifetime_ps": 39, "percent_of_heat": 2.0}, {"branch": 1, "at": "q = (1/15, 1/3, 0)", "equivalent_wavevectors": 4, "frequency_cm-1": 14, "speed_km_per_s": 1.8, "lifetime_ps": 38, "percent_of_heat": 2.0}], "heat_capacity_weighted_anharmonic_linewidth_percent_of_frequency": 5.1, "that_linewidth_without_four_phonon_scattering_percent": 3.1, "cubic_forces_at_classical_thermal_displacements_percent_of_harmonic": 27, "four_phonon_percent_of_heat_carrying_phonons_scattering": 20, "tunnelling_percent_of_conductivity": 13}, "structure": {"cell": {"a": 4.798, "b": 18.331, "c": 7.412}, "sites": [["Sr", "4a", 0, 0.1978, 0], ["Ca", "4a", 0, 0.02, 0.2968], ["Mg", "4a", 0, 0.4035, 0.1245], ["Bi", "4a", 0, 0.1715, 0.5179], ["Bi", "4a", 0, 0.4371, 0.517]], "relaxed_in": "r²SCAN+rVV10", "starting_structure": "a guess, made by putting other elements into another crystal's structure, and relaxing or resizing it with learned potentials"}, "ground_state": {"method": "r²SCAN+rVV10", "program": "dft", "energy_above_hull_meV_per_atom": 0, "magnetic_order": "none"}, "notes_on_the_results": {"notes": ["The conductivity would be 28% higher without four-phonon scattering, and unchanged in the relaxation-time approximation.", "Our own correction for the longest sound waves, which phono3py's mesh samples poorly, gives 12% of the conductivity.", "The grains' walls are taken to scatter every phonon. The conductivity in grains includes 0.10 W/(m K) of tunnelling, which was calculated again with the walls' scattering added to the modes' widths. The values by axis within one grain include tunnelling.", "Tunnelling isn't calculated again for the mean values without four-phonon scattering and with one isotope of each element, but is held at 0.10 W/(m K).", "By the fitted force constants, the lowest optical mode at Γ is 48 cm⁻¹, moving the atoms mostly along c, with 91% of its kinetic energy on Bi (87% on Bi1); and the lowest mode of the waves that double the cell, at the zone-boundary point q = (1, 0, 0) ≡ (0, 1, 0), is 24 cm⁻¹, moving the atoms mostly along c, with 83% of its kinetic energy on Bi (48% on Bi2 and 35% on Bi1). Under 40 cm⁻¹ the fit can be off by tens of cm⁻¹, and can hide a weak instability. A mode can be low because its atoms are heavy, so these shares needn't show which atom is held most loosely.", "At 600 K its phonons are strongly damped. Heat then also shifts their frequencies, which is left out, and can change the value by a third or more.", "A separate calculation of its harmonic spectrum, by frozen waves, found no imaginary mode at its own wavevectors."]}, "run_times": {"this_property": ["Drawing of randomly displaced supercells: 1 s on 4 vCPUs (Intel Xeon).", "r²SCAN+rVV10 single point, 146 runs: from 9 s (30 atoms, 8 k-points) to 36 s (40 atoms, 2×2×2 k-mesh) on 16 vCPUs, summing to 37 min.", "r²SCAN DFPT permittivity and Born charges with their ground state (10 atoms, 80 k-points, 630-point k-mesh for the density and further k-points of its own for the field's response): 2.7 min on 16 vCPUs (AMD EPYC).", "phono3py and FourPhonon, phonon Boltzmann transport with three-phonon scattering and randomly sampled four-phonon processes, after a fit of force constants to given forces (10 atoms, 810 three-phonon q-points): 2.8 min on 16 vCPUs (AMD EPYC).", "Together these used 11 vCPU-hours."]}}